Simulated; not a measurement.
{"formula": "Na2CaP2O7", "space_group": "P-1", "property": "large polarons", "method": {"name": "r²SCAN, by Fröhlich's model and Feynman's solution of it, from the band masses, the Born charges and the vibrations at Γ", "program": "dft", "known_error": "In our tests on six simple semiconductors and halides, the electrons' coupling lay within 20% of the value that follows from measurements in five (listed by Devreese, arXiv:cond-mat/0004497) and was half of it in CuCl (whose measured phonon we took from memory), and holes, edges of d or f bands and compounds of Pb, Bi or Po weren't tested."}, "notes": ["Masses are in electron masses, at the polar phonons' energy from each band edge, and α is the Fröhlich coupling. The model leaves out short-range forces, which can trap a carrier whatever its α.", "Here k is in the reciprocal vectors of the cell that is given.", "The remaining notes are on the crystal's structure and ground state.", "The gap in r²SCAN is typically 20 to 30% too narrow, by our tests."], "values": {"electron_frohlich_coupling": 3.23, "electron_polaron_binding_meV": 189, "electron_polaron_mass_m_e": 1.1, "hole_frohlich_coupling": null, "hole_polaron_binding_meV": null, "hole_polaron_mass_m_e": null, "mean_longitudinal_polar_phonon_meV": 56}, "structure": {"cell": {"a": 5.393, "b": 7.084, "c": 8.847, "alpha": 68.86, "beta": 89.38, "gamma": 89.13}, "sites": [["Na", "2i", 0.2366, 0.3695, 0.0524], ["Na", "2i", 0.27, 0.2948, 0.4844], ["Ca", "2i", 0.2339, 0.7499, 0.2172], ["P", "2i", 0.2474, 0.6179, 0.6727], ["P", "2i", 0.2914, 0.9286, 0.8102], ["O", "2i", 0.0113, 0.4473, 0.2618], ["O", "2i", 0.1592, 0.1323, 0.7488], ["O", "2i", 0.1656, 0.7695, 0.9535], ["O", "2i", 0.2722, 0.8531, 0.6563], ["O", "2i", 0.2825, 0.6294, 0.4989], ["O", "2i", 0.4329, 0.0546, 0.1639], ["O", "2i", 0.4554, 0.5021, 0.7845]], "relaxed_in": "r²SCAN", "starting_structure": "a measured one from the Crystallography Open Database"}, "ground_state": {"method": "r²SCAN", "program": "dft", "energy_above_hull_meV_per_atom": 1, "magnetic_order": "none"}, "notes_on_the_results": {"notes": ["ε∞ is 2.39 and ε₀ is 6.72, and 1/ε∞ − 1/ε₀, as a mean over directions, is 0.268. The longitudinal polar modes that screen most lie between 22 and 149 meV. One mean stands for them only roughly.", "Electrons, at Γ: the conductivity mass is 0.53, and α uses ⟨√m⟩² = 0.53. Summed over the polar modes, α is 3.23, and with a mean phonon of 56 meV the length √(ħ/2mω) is 11.3 Å. The polaron is bound by 189 meV, and its mass is 1.1.", "Holes, at a point near k = (0.5, 0.2, 0.5): the conductivity mass is 7.0, and α uses ⟨√m⟩² = 20, over 2 bands. Summed over the polar modes, α is 19.87, and with a mean phonon of 56 meV the length √(ħ/2mω) is 1.8 Å. The polaron is bound by 2510 meV, and its mass is 8600. With the band's anisotropy, the coupling is taken to add to the polaron's mass as α = 16.52 would in a round band. The bands' mixing, which is left out, would make the polaron heavier. By direction and band, the masses run from about 6.2 to 170 or more, so one mass stands for them only roughly. The polaron's binding and mass are unsure, since so strongly coupled a carrier may well trap itself and hop, which a large polaron's model doesn't describe. None of these numbers for the holes counts as a value, since in some directions their band turns back short of the energy at which its mass is fitted, which can make the conductivity mass several times too light, and since in r²SCAN another valley at a point near k = (−0.02, 0.39, 0.54), or a flat stretch of the band, lies within 0.05 eV of their edge, and the model leaves that out."]}, "run_times": {"this_property": ["r²SCAN DFPT Γ-point phonons, permittivity and Born charges with their ground state (24 atoms, 36 k-points, further k-points of its own for the field's response): 33 s on 16 vCPUs (AMD EPYC).", "r²SCAN single point with band energies, 5 runs (24 atoms, 36 k-points): from 5 s (bands at 30 k-points) to 30 s (bands at 392 k-points) on 16 vCPUs, summing to 74 s.", "Together these used 29 vCPU-minutes."]}}